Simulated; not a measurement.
{"formula": "Bi10Mo3O24", "space_group": "C2", "property": "piezoelectric response", "method": {"name": "r²SCAN, from the Berry phases and stresses of strained cells, the Born charges and the vibrations at Γ, at 0 K", "program": "dft", "known_error": "In our tests of r²SCAN on three crystals like wurtzite, d₃₃ was 2 to 20% from the measured one, and a soft crystal's coefficients, or those whose electrons' and atoms' parts largely cancel, can be much further off."}, "notes": ["The coefficients are the independent ones of one domain, in Voigt's notation, with x along a and y in the plane of a and b. e is for a held strain, and d for a free crystal.", "The values leave out spin–orbit coupling.", "The remaining notes are on the crystal's structure and ground state.", "With spin–orbit coupling a gap in r²SCAN is usually too narrow, so it needn't be nearer the real one than the gap without."], "caution": "The crystal's structure or ground state is in some doubt; see the notes after the results.", "values": {"largest_longitudinal_e_C_per_m2": 0.41, "largest_longitudinal_d_pC_per_N": 3.9, "largest_shear_d_pC_per_N": 8.9, "size_of_hydrostatic_d_pC_per_N": 3.6, "largest_longitudinal_g_mV_m_per_N": 13.8, "largest_thickness_coupling_k2_percent": 0.6, "largest_shear_thickness_coupling_k2_percent": 0.8, "largest_clamped_film_e31f_C_per_m2": 0.43, "largest_harvesting_figure_GPa": 0.6, "e_C_per_m2": {"e14": -0.3, "e16": 0.04, "e21": -0.15, "e22": -0.41, "e23": -0.08, "e25": 0.16, "e34": 0.03, "e36": -0.16}, "d_pC_per_N": {"d14": -8.6, "d16": 2.3, "d21": -1.0, "d22": -3.9, "d23": 1.3, "d25": 5.3, "d34": 1.2, "d36": -5.6}, "elastic_constants_GPa": {"C11": 127, "C12": 36.5, "C13": 45.4, "C22": 104, "C23": 39.7, "C33": 89.1, "C44": 35.1, "C55": 30.2, "C66": 29.1, "C15": 10.2, "C25": -3.4, "C35": 1.6, "C46": 3.0}}, "structure": {"cell": {"a": 23.734, "b": 5.658, "c": 8.729, "beta": 95.89}, "sites": [["Bi", "4c", 0.0367, 0.0003, 0.324], ["Bi", "4c", 0.0759, 0.5, 0.5907], ["Bi", "4c", 0.1483, 0.4789, 0.2475], ["Bi", "4c", 0.1929, 0.9182, 0.5458], ["Bi", "4c", 0.2397, 0.4764, 0.8126], ["Mo", "2a", 0, 0.5169, 0], ["Mo", "4c", 0.1265, 0.9575, 0.9251], ["O", "2b", 0, 0.2047, 0.5], ["O", "2b", 0, 0.7186, 0.5], ["O", "4c", 0.0102, 0.3472, 0.8353], ["O", "4c", 0.06, 0.6987, 0.0512], ["O", "4c", 0.0757, 0.892, 0.7666], ["O", "4c", 0.1029, 0.2669, 0.405], ["O", "4c", 0.1086, 0.1364, 0.0813], ["O", "4c", 0.1084, 0.7557, 0.4247], ["O", "4c", 0.171, 0.7153, 0.9892], ["O", "4c", 0.1757, 0.1386, 0.8372], ["O", "4c", 0.1757, 0.5725, 0.6438], ["O", "4c", 0.222, 0.7493, 0.3478], ["O", "4c", 0.2231, 0.2642, 0.313]], "relaxed_in": "r²SCAN", "starting_structure": "a calculated one from the Materials Project"}, "ground_state": {"method": "r²SCAN", "program": "dft", "energy_above_hull_meV_per_atom": 0, "magnetic_order": "none"}, "notes_on_the_results": {"notes": ["The longitudinal e is largest in size along b, at −0.41 C/m². Of that, +0.08 comes from the electrons with the atoms held, and −0.49 from the atoms' shifts, to which the vibration at 54 cm⁻¹ (42% O, 38% Bi and 20% Mo, by kinetic energy) gives −0.28.", "A plate's most nearly longitudinal thickness vibration has a coupling k² of up to 0.6%, with the plate's normal along b. Along it, the static permittivity with the cell held is 31.2, and the stiffness against stretching is 104 GPa. A shear thickness vibration's k² is up to 0.8%, with the normal along (x, y, z) = (−0.69, 0.00, 0.72). Its motion is along (x, y, z) = (0.00, 1.00, 0.00), with an e of 0.26 C/m² in size and a stiffness at zero field of 29.3 GPa. The static permittivity along that normal is 31.4.", "In a film that its substrate holds in the plane, the transverse coefficient e₃₁,f, which is the charge on its faces for a stretch in the plane, is up to 0.43 C/m² in size, with the film's normal along (x, y, z) = (−0.73, 0.55, 0.41). With that normal, e₃₁,f is −0.43 C/m² for a stretch along (x, y, z) = (0.31, 0.80, −0.51), against +0.09 for one across that. Of the −0.43, +0.07 comes from the electrons with the atoms held, and −0.50 from the atoms' shifts, to which the vibration at 47 cm⁻¹ (69% Bi, 19% O and 12% Mo, by kinetic energy) gives −0.28. The harvesting figure e₃₁,f²/ε is up to 0.6 GPa, with the normal along (x, y, z) = (−0.59, −0.59, 0.55), where e₃₁,f is 0.42 C/m² in size and the film's relative permittivity is 31.8.", "In size, the largest longitudinal d is 3.9 pC/N, along b. The largest voltage coefficient g of a plate with electrodes on its faces, which is d over the free crystal's permittivity, both along its normal, is 13.8 mV m/N, along b. The largest shear coefficient of any cut is 8.9 pC/N in size, with the field along (x, y, z) = (−0.73, 0.00, 0.68), and the shear in a plane that contains the field. The hydrostatic coefficient, which is the polarisation that an equal pressure on all sides gives, is 3.6 pC/N in size. For a field along the polar axis, in whichever sense gives the larger result, the least of the three principal strain coefficients is −3.0 pC/N.", "The remaining notes are on the crystal's structure and ground state.", "The ground state's band edges weren't searched for again with spin–orbit coupling, so its gap with that may be too wide.", "Without spin–orbit coupling, a wide gap in r²SCAN of an oxide of Bi is typically within about 10% of the measured edge of absorption."]}, "run_times": {"this_property": ["r²SCAN DFPT Γ-point phonons, permittivity and Born charges with their ground state (37 atoms, 25 k-points, 25-point k-mesh for the density and further k-points of its own for the field's response): 4.8 min on 16 vCPUs (AMD EPYC).", "r²SCAN DFPT Γ-point phonons with their ground state (37 atoms, 80 k-points): 26 min on 16 vCPUs (AMD EPYC).", "r²SCAN single point with Berry-phase polarisation, 9 runs (37 atoms, 75 k-points): 2.7 to 4.4 min each on 16 vCPUs (AMD EPYC), summing to 30 min.", "Together these used 16 vCPU-hours."]}}